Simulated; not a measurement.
{"formula": "VO2", "space_group": "C2/m", "property": "a calculation that gave no result", "of": {"calculation": "a search for hops corrected by DFT", "settings": {"ion": "O", "by": "interstitial", "directions": 1}}, "method": {"name": "a search for hops corrected by DFT, for the crystal as relaxed in r²SCAN+U (U = 1 eV on V)", "program": "UPET 0.3.1, and the DFT code"}, "notes": ["Those differ slightly, which adds to the error of any difference between the runs, and can by itself fail a check.", "The remaining notes are on the crystal's structure and ground state.", "A real form can lie above another if it is made at high pressure or temperature. DFT can also misrank two forms, as r²SCAN puts rutile above anatase, and hcp Co above bcc.", "r²SCAN+U can choose the wrong magnetic order, or give one to a crystal that really has none.", "A U can give moments to a compound with one d electron that really has none, as it does the metal SrVO₃, and VO₂, whose ions really pair."], "caution": "The crystal's structure or ground state is in some doubt; see the notes after the results.", "structure": {"cell": {"a": 12.042, "b": 3.653, "c": 6.475, "beta": 106.49}, "sites": [["V", "4i", 0.1015, 0, 0.1848], ["V", "4i", 0.1923, 0, 0.7672], ["O", "4i", 0.0604, 0, 0.8724], ["O", "4i", 0.1337, 0, 0.5066], ["O", "4i", 0.2691, 0, 0.1581], ["O", "4i", 0.3623, 0, 0.7895]], "relaxed_in": "r²SCAN+U (U = 1 eV on V)", "starting_structure": "a measured one from the Crystallography Open Database"}, "ground_state": {"method": "r²SCAN+U", "program": "dft", "energy_above_hull_meV_per_atom": 8, "magnetic_order": "ferromagnetic"}, "notes_on_the_results": {"notes": ["No barrier is given for interstitial O, since one candidate hop's saddle wasn't reached or wasn't sought, and the learned potential's rough energy halfway along it leaves open that this hop gives a lower path. The search ran in the learned potential PET-OMat, in a supercell of 72 atoms that repeats every 9.3 Å, with the crystal's lattice held. The interstitial is neutral, since the crystal is a metal. As the potential relaxes it in this supercell, without DFT, the interstitial can rest in several forms. Form A is at (0.48, 0.05, 0.46), with 1 V at 1.62 Å (1 atom of V has moved 1.1 Å). Form B, which is 0.10 eV higher, is a pair of O atoms 2.28 Å apart that share one O1 site. Form C, which is 0.51 eV higher, is a pair of O atoms 2.21 Å apart that share one O4 site. Form D, which is 0.73 eV higher, is a pair of O atoms 1.46 Å apart that share one O2 site. In r²SCAN+U, form A is the lowest, and form B is 0.32 eV higher. Energies are counted from the interstitial's lowest form, and the potential's values, in the same supercell, are in brackets. Those, and the lengths of the hops, come from structures that the potential relaxed and DFT didn't. The interstitial's hop calculated in r²SCAN+U is one from form B to form B, in which the interstitial only turns in place, 2 atoms moving by 1.37 and 1.37 Å, with its saddle at 1.40 eV (0.43). The potential's own energies, on structures that it relaxed and DFT didn't, give 0.43 eV in this supercell. Taken as they stand, DFT's give a path along b at 1.40 eV. That figure fails a check, so it may be far off, and doesn't count as a value. The path also needs 1 other kind of hop, with a lower saddle, which only the potential calculated. As the potential relaxes it, form A has equivalent places 0.7 Å apart, which the search counts as one. No saddle was sought for the step between them, so if the path needs that step, the barrier may be higher. In the supercell the potential has 0.43 eV for the saddle that limits its own easiest path, and on the same structures, with no atom moved, a second potential, MACE-MPA-0, has 0.21 eV.", "The remaining notes are on the crystal's structure and ground state.", "The crystal lies 8 meV per atom above another structure of this formula, one from our own calculations in space group P2_1/c.", "The crystal comes out as a metal with its U, which suits insulators: a U favours moments, and an order of charges or orbitals that would open a gap can be missed."]}, "run_times": {"this_calculation": ["The learned potential PET-OMat, relaxations and nudged elastic bands for an interstitial's hops (73 atoms, at least 10 paths, minima and saddles relaxed again with 289 atoms): 42 min on 16 vCPUs (AMD EPYC).", "The learned potential PET-OMat, finite-difference Hessian to precondition DFT's steps, 3 runs (73 atoms): 61 to 62 s each on 4 vCPUs (AMD EPYC), summing to 3.1 min.", "r²SCAN+U single point, 19 runs (73 atoms, 64 k-points, spin-polarised): 3.0 to 19 min each on 16 vCPUs (AMD EPYC), summing to 3.2 h.", "r²SCAN+U single point (73 atoms, 64 k-points, spin-polarised): 10 min on 32 vCPUs (AMD EPYC).", "Together these used 69 vCPU-hours."]}}